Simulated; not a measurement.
{"formula": "Cs2PdIrO6", "space_group": "P-3m1", "property": "Mössbauer parameters", "of": {"nucleus": "193Ir"}, "method": {"name": "r²SCAN", "program": "dft", "known_error": "These runs use the DFT code's usual PAW data, as the ground state did."}, "notes": ["The hyperfine field rests on the calculated magnetic order, leaves out its orbital and dipolar parts, which can be as large, and isn't given as a value. It has hardly been tested at this nucleus, and may be several times off.", "Spin–orbit coupling is left out, which can move the gradients at and beside Ir. In our tests it moved some heavy elements' by next to nothing, and Bi's in Bi₂Se₃ by over half.", "The gradients are those of the magnetic state, whose order, uneven filling of the orbitals or slight distortion can give a site a gradient or an asymmetry that the structure's symmetry forbids.", "The gradient at Ir depends on how its open d shell is filled, which spin–orbit coupling, left out here, can change. In our tests on four salts of Fe with nearly degenerate d orbitals, the splittings were mostly 1.6 to 3 times too large.", "The remaining notes are on the crystal's structure and ground state.", "With spin–orbit coupling a gap in r²SCAN is usually too narrow, so it needn't be nearer the real one than the gap without.", "The magnetic orders were compared without spin–orbit coupling, which is strong on Ir, and can change which is lowest.", "r²SCAN can choose the wrong magnetic order, or give one to a crystal that really has none."], "caution": "The crystal's structure or ground state is in some doubt; see the notes after the results.", "structure": {"cell": {"a": 6.362, "c": 5.287}, "sites": [["Cs", "2d", "1/3", "2/3", 0.2311], ["Pd", "1a", 0, 0, 0], ["Ir", "1b", 0, 0, 0.5], ["O", "6i", 0.1338, 0.8662, 0.7389]], "relaxed_in": "r²SCAN", "starting_structure": "a calculated one from the Alexandria database"}, "values": {"sites": {"Ir": {"isomer_shift_mm_per_s": 0.88, "quadrupole_splitting_mm_per_s": -0.38, "Vzz_1e21_V_per_m2": -2.45, "asymmetry": 0.0, "Vzz_axis": "along c", "contact_hyperfine_field_T": null}}}, "ground_state": {"method": "r²SCAN", "program": "dft", "energy_above_hull_meV_per_atom": 6, "magnetic_order": "antiferromagnetic"}, "notes_on_the_results": {"notes": ["The parameters are for atoms at rest. Velocities are for the γ ray of 73 keV. The splitting has the sign of eQVzz, for the ground level's tabulated quadrupole moment Q of +751 mb (Stone, IAEA, INDC(NDS)-0833, 2021).", "At Ir the calculation gives a contact hyperfine field of size 77.6 T.", "By Löwdin's projections in the DFT code, Ir's d orbitals hold 6.62 electrons, and dxy + dx²−y² − (dxz + dyz)/2 − dz² is +0.20, with z along the axis of Vzz. These counts move charge from anions to cations, so they compare only between sites with like neighbours, and to about 0.03 electron. A positive imbalance makes Vzz more positive, but uneven p orbitals, which aren't counted, often outweigh it.", "The isomer shift is against Ir metal, from the density at the nucleus by a straight line that is fitted to the measured shifts of 7 sites. So few sites make the known error itself unsure, and five of them are complex ions, which we calculated in salts of our own choice.", "The remaining notes are on the crystal's structure and ground state.", "Without a U, the gap in r²SCAN of a compound with moments on an open d shell can be several times too narrow."]}, "run_times": {"this_property": ["r²SCAN single point with electric field gradients (20 atoms, 144 k-points, spin-polarised): 30 s on 16 vCPUs (Intel Xeon).", "r²SCAN single point (20 atoms, 144 k-points, spin-polarised): 29 s on 16 vCPUs (Intel Xeon).", "Together these used 16 vCPU-minutes."]}}